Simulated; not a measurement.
{"formula": "Ba2Ir3O9", "space_group": "I23", "property": "surface energy and work function", "of": {"face": "(1 1 0)", "terminations": ["O, with O at 0.21 Å and Ir at 1.03 Å beneath it as cut", "O, with Ir at 0.11 Å beneath it as cut"]}, "method": {"name": "r²SCAN on a slab", "program": "dft", "known_error": "In our r²SCAN tests on four faces of Fe and Ni, work functions were 0.25 to 1.0 eV too low, and Fe's mean surface energy matched measurement; other magnets' are untested."}, "notes": ["The slab was started in the crystal's magnetic order, and no other was tried at the face.", "The surface stress is rough: in our test on one face of a metal, it went from 0.8 to 1.9 N/m with the mesh and the thickness.", "The moments are sizes, for each element's outermost atoms, however deep those lie. Each is within a sphere whose radius is about 0.4 of its atom's shortest bond, so a change in that bond at the face changes the value by that alone.", "The cut parts a slightly buckled plane of atoms, and a face that ends in the whole plane can have very different values.", "The cut breaks 11.1 Ba–O (2.61 to 3.00 Å) and 6.3 Ir–O (1.95 to 1.98 Å) bonds per nm², for the two new faces together.", "The slab's two sides differ, so its energy and stress are their means, and any pair of numbers is in the order of the terminations.", "The slab is bare and stoichiometric. A learned potential (PET-OMat) chose its cut and starting positions, from which r²SCAN relaxed it, with its middle held. A reconstruction may have been missed, and no other thickness was tried.", "The values leave out spin–orbit coupling.", "The remaining notes are on the crystal's structure and ground state.", "Without a U, r²SCAN can turn an insulating oxide or halide with moments into a metal.", "The magnetic orders were compared without spin–orbit coupling, which is strong on Ir, and can change which is lowest.", "r²SCAN can give a metal moments that are too large, or that the real one lacks, and can choose the wrong order."], "caution": "Some of these results are doubtful; see the notes after them.", "structure": {"cell": {"a": 9.452}, "sites": [["Ba", "8c", 0.1893, 0.1893, 0.1893], ["Ir", "12e", 0.3433, 0.5, 0], ["O", "12d", 0.3597, 0, 0], ["O", "24f", 0.0155, 0.3425, 0.7054]], "relaxed_in": "r²SCAN", "starting_structure": "a calculated one from the Materials Project", "slab": {"atoms": 112, "thickness_A": 13.4, "surface_cell": {"a": 9.45, "b": 13.37, "gamma": 90.0}}}, "values": {"mean_surface_energy_J_per_m2": 1.07, "work_function_eV": [4.71, 4.32], "mean_tensile_surface_stress_averaged_over_directions_N_per_m": 0.6, "outer_atoms_move_out_from_slab_middle_A": [{"O": -0.06}, {"O": -0.01}], "moment_within_spheres_of_topmost_atoms_μB": [{"Ir": 0.32}, {"Ir": 0.09}], "their_moment_within_spheres_in_the_crystal_μB": [{"Ir": 0.33}, {"Ir": 0.33}]}, "ground_state": {"method": "r²SCAN", "program": "dft", "energy_above_hull_meV_per_atom": 0, "magnetic_order": "antiferromagnetic"}, "notes_on_the_results": {"notes": ["Another cut of this face gives 1.08 J/m², as the mean of its two sides.", "Another cut of this face, which the learned potential puts about as low or lower, wasn't calculated to the end or failed a check.", "The remaining notes are on the crystal's structure and ground state.", "Spin–orbit coupling takes the ground state's largest spin moment from 0.33 to 0.16 μB."]}, "run_times": {"this_property": ["The learned potential PET-OMat, first guess at the structure, which DFT may not use (56 atoms): 8 s on 4 vCPUs (Intel Xeon).", "The learned potential PET-OMat, screening and relaxations of candidate slabs, 6 runs: from 8 s (at most 96 atoms) to 5.6 min (at most 156 atoms, 3 faces) on 16 vCPUs, summing to 12 min.", "r²SCAN relaxation in a fixed cell, 3 runs (112 atoms, spin-polarised, cell with vacuum): from 94 min (12 k-points, 8 steps) to 2.0 h (12 k-points, 16 steps) on 32 vCPUs (AMD EPYC), summing to 5.2 h.", "r²SCAN relaxation in a fixed cell, 2 runs (112 atoms, 9 k-points, spin-polarised, cell with vacuum): 57 min (7 steps) and 95 min (11 steps) on 16 vCPUs (AMD EPYC).", "r²SCAN single point, 6 runs (spin-polarised): from 11 min (112 atoms, 25 k-points, cell with vacuum) to 2.0 h (112 atoms, 30 k-points, cell with vacuum) on 32 vCPUs, summing to 7.6 h.", "r²SCAN single point, 2 runs (56 atoms, spin-polarised): 12 min (252 k-points) and 18 min (300 k-points) on 16 vCPUs (AMD EPYC).", "r²SCAN relaxation in a fixed cell, with its SCF unconverged, 2 runs (112 atoms, 12 k-points, spin-polarised, cell with vacuum): 52 to 98 min each on 32 vCPUs.", "r²SCAN relaxation in a fixed cell, out of memory (112 atoms, 12 k-points, spin-polarised, cell with vacuum): 4 s on 32 vCPUs (AMD EPYC).", "r²SCAN single point, with its SCF unconverged (112 atoms, 25 k-points, spin-polarised, cell with vacuum): 38 min on 32 vCPUs (AMD EPYC).", "Together these used 562 vCPU-hours.", "These runs were for 6 cuts of its faces together."]}}